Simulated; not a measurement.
{"formula": "Sc3HfAl4", "space_group": "Pmma", "property": "orbital make-up of the electronic states", "method": {"name": "r²SCAN, with Löwdin's projections of the states", "program": "our DFT code", "known_error": "In our tests on 61 crystals, our DFT code and VASP agreed within 0.05 eV on a centre and 1 point on a share nine times in ten, but another choice of orbitals often changes a share by 10 to 60% of itself, and typically moves a centre by 0.1 eV, or by 0.3 for an early metal's d and 0.7 for a metal's p."}, "notes": ["Our DFT code projects the states on free atoms' orbitals, made orthogonal by Löwdin's method, and our own script averages over energy, so counts and shares are approximate.", "A shell's centre is the mean energy of the middle 80% of its filled states, over all its element's atoms, and its marks are the means around their 10% and 90% points. Its count includes its share of the bonds, so a formally empty shell has one too.", "Energies are from the Fermi level, and states are counted down to −17 eV. A shell may have gaps between its marks, so its centre is a mean and needn't be a level. Weight in a distant band can pull a mark far out, and the centre too.", "Densities of states are of both spins, and are converged to about 5%, except beside narrow peaks and in dips. Those at the Fermi level are averaged over about 0.1 eV, so beside a steep edge they take in its tail.", "The rest of the states lies in shells that aren't named, such as most elements' outer s, or in no orbital, as between the atoms. Most metals' empty p shells aren't projected on, so their neighbours' counts and shares take in part of that weight.", "The d shell of Sc is wide enough to take in part of the neighbours' states, so its weight in the filled states and at the Fermi level can be too high.", "These states are calculated without spin–orbit coupling, which would split Hf 5d."], "caution": "The crystal's structure or ground state is in some doubt; see the notes after the results.", "values": {"filled_shells": {"Sc 3d": {"electrons_per_atom": 1.9, "centre_eV": -1.76, "lower_mark_eV": -4.7, "upper_mark_eV": -0.3}, "Hf 5d": {"electrons_per_atom": 3.3, "centre_eV": -1.96, "lower_mark_eV": -5.0, "upper_mark_eV": -0.3}, "Al 3p": {"electrons_per_atom": 2.4, "centre_eV": -2.78, "lower_mark_eV": -6.1, "upper_mark_eV": -0.9}}, "states_at_the_fermi_level_per_eV_per_atom": 0.57, "mean_states_per_eV_per_atom_in_ranges_from_the_fermi_level": {"−1.5 to 0 eV": 0.58, "−0.3 to 0 eV": 0.51, "0 to 0.3 eV": 0.72, "0 to 1.5 eV": 0.76}, "shares_at_the_fermi_level_percent": {"Sc 3d": 49, "Hf 5d": 23, "Al 3p": 17, "the rest": 10}, "states_at_the_fermi_level_per_eV_per_atom_of_its_element": {"Sc 3d": 0.74, "Hf 5d": 1.06, "Al 3p": 0.2}}, "structure": {"cell": {"a": 9.72, "b": 6.155, "c": 5.098}, "sites": [["Sc", "2a", 0, 0, 0], ["Sc", "2e", 0.25, 0, 0.3674], ["Sc", "2f", 0.25, 0.5, 0.3625], ["Hf", "2b", 0, 0.5, 0], ["Al", "4h", 0, 0.2542, 0.5], ["Al", "4k", 0.25, 0.2544, 0.8528]], "relaxed_in": "r²SCAN", "starting_structure": "a calculated one from the Alexandria database"}, "ground_state": {"method": "r²SCAN", "program": "our DFT code", "energy_above_hull_meV_per_atom": 49, "magnetic_order": "antiferromagnetic", "kind_of_order_is_decided_in_this_method": false}, "notes_on_the_results": {"notes": ["Within 1.5 eV of the Fermi level the density of states, per eV and atom and averaged over about 0.1 eV, is highest (0.98) at +0.40 eV. Within 1.5 eV of the Fermi level it is lowest (0.41) at −0.50 eV.", "The remaining notes are on the crystal's structure and ground state.", "The magnetic order is undecided, since the lowest states are too close to rank with confidence. DFT often gives a metal weak moments that the real one lacks, so this one's may not be real."]}, "run_times": {"this_property": ["Our DFT code, r²SCAN single point with density of states, 2 runs (32 atoms, 96 k-points, 539-point k-mesh for the density of states, spin-polarised): 5.2 to 17 min each on 16 vCPUs."]}}